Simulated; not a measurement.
{"property": "XPS core-level shifts at a defect", "host": "rutile GeO₂", "formula": "GeO2", "space_group": "P4_2/mnm", "defect": "Rh on a site of Ge", "symbol": "Rh_Ge(-1)", "charge": -1, "series": ["Core-level shifts of the host's atoms around a guest on a site of Ge in rutile GeO₂"], "method": "Every value is calculated by DFT, and not measured, in the plane-wave PAW program VASP 6.6.1. The cell has 144 sites, on a lattice from r²SCAN in our DFT code, with one mean-value k-point, a cutoff of 410 eV, a finer grid for the density than usual and the PAW files Ge_d_GW, O and Rh_pv. The start is the lowest state of this charge in an earlier search of many sites, shapes and spins, in r²SCAN and HSE06. Its relaxation is in the meta-GGA r²SCAN, as a closed shell. That state's bonds, charges and core levels are used to choose at most three atoms, within 5.5 Å of the defect. On that structure, r²SCAN, the screened hybrid HSE06 and the GGA PBEsol give each one's binding energy as the difference of two total energies (ΔSCF), without and with a whole core hole. Its electron leaves the cell, the valence electrons relax, and the atoms and the other core electrons are held. The hole has no spin, and there is no spin–orbit coupling. Such an energy holds a constant of the PAW file, so only its shift is given, from a reference in the same supercell. Our own code aligns each cell with the perfect one by its far atoms' core levels, and takes out the potential of a charged defect's images, as Kumagai and Oba's point charges (Phys. Rev. B 89, 195205) in the crystal's calculated static permittivity. Bader charges are from critic2, with the smooth valence density summed in the whole density's basins, so they can differ from all-electron ones. The warm-ups start from neutral atoms' density, which in a charged cell draws a harmless warning from VASP's mixer (BRMIX).", "definitions": "A positive shift is to a higher binding energy. It's that between two peaks of one sample, with one Fermi level, in the limit of few defects. A defect that moves the Fermi level also moves all the peaks together, which isn't counted. A charged defect's own potential is counted, with no screening by free carriers or by a nearby defect of the other sign. The initial-state part is from the Kohn–Sham core level in the ground state, and the screening part is the rest, which is negative where the electrons screen the hole better than at the reference. The final state is the one that an SCF with a closed shell reached, and there are no satellites, widths or intensities. Few atoms lie beside a dilute defect, so a shift doesn't show that its peak could be seen. A small v is a vacancy.", "lab_check": "This method missed its lab check, whose mark was a mean miss of 25%. On 36 shifts of a host's atom with one or two known bonds changed, r²SCAN's mean miss was 0.63 eV, or 56% of the measured shifts' mean size (59% in HSE06 and 52% in PBEsol). Of the 34 that were measured at 0.3 eV or more, it gave 33 the right sign and 1 almost no shift, but it gave the smaller shift of Si–H in silicon the wrong sign. All are lines of O, C, Si, Ge or As, so no metal's line was checked, and none was measured at a lone defect in a bulk crystal. They are of the same bond at a surface, at an interface or in a film, where its strain, screening and charge differ. Our shift was too large in 13 of the 14 where our defect was charged (mostly O–H), and too small in 15 of the 22 where it was neutral. On 6 shifts between two forms of a guest, mostly in heavily doped or implanted samples, r²SCAN's mean miss was 2.55 eV (89%), with every sign right. Most of that miss is from two shifts in SiO₂ between forms of opposite charge, which it made about 2.5 times too large.", "known_error": "In our tests in r²SCAN, a cell about twice as large moved 35 shifts at 16 charged defects by a mean 0.02 eV (1.5% of their mean size) and at most 0.08, and 12 shifts at 6 neutral ones by a mean 0.04 eV (6%) and at most 0.15, at a deep defect in silicon. A cutoff of 600 eV with harder PAW files for the light elements moved 20 shifts by a mean 0.01 eV (0.7%). Like atoms' core levels in the perfect cells differ by up to 0.04 eV, and mostly by under 0.01, so a shift of under 0.1 eV means little. Searching 47 defects again, with three times the random moves, found a state that was over 0.1 eV lower at 5 of their 154 stable charges (3%), all in oxides.", "notes": ["Rh's own line isn't given, as this defect is the reference for Rh's other forms in this crystal."], "lines": [{"line": "O 1s", "atom": "O7", "which": "the O whose bonds the defect changes most, or one of several such, which is on or near a site of its own, 2.0 Å from the nearest part of the defect", "neighbours_in_r²SCAN": "2 Ge at 1.84 to 1.85 Å and 1 Rh at 1.99 Å", "Bader_charge_in_r²SCAN_e": -1.21, "against": "the line of O in the perfect crystal", "shift_eV": {"r²SCAN": -0.78, "HSE06": -0.78, "PBEsol": -0.69}, "agreement_between_methods": "The three methods agree on the sign. They span 0.09 eV, or 12% of their mean size.", "parts_in_r²SCAN_eV": {"initial_state": -0.67, "screening": -0.11}, "alignment_and_images_included_in_r²SCAN_eV": -0.21, "reference_sites_in_r²SCAN": [{"neighbours": "3 Ge at 1.88 to 1.91 Å", "Bader_charge_e": -1.29}]}, {"line": "Ge 2p", "atom": "Ge9", "which": "of the Ge at and around the defect, the one with the largest initial-state shift, which is on or near a site of its own, 2.9 Å from the nearest part of the defect", "neighbours_in_r²SCAN": "6 O at 1.84 to 1.92 Å", "Bader_charge_in_r²SCAN_e": 2.59, "against": "the line of Ge in the perfect crystal", "shift_eV": {"r²SCAN": -0.6, "HSE06": -0.59, "PBEsol": -0.58}, "agreement_between_methods": "The three methods agree on the sign. They span 0.02 eV, or 3% of their mean size.", "parts_in_r²SCAN_eV": {"initial_state": -0.56, "screening": -0.04}, "alignment_and_images_included_in_r²SCAN_eV": -0.2, "reference_sites_in_r²SCAN": [{"neighbours": "6 O at 1.88 to 1.91 Å", "Bader_charge_e": 2.58}]}], "structure_in_r²SCAN": {"shape": "One Rh lies on a 6-fold site of Ge, with 6 O at 1.98 to 1.99 Å.", "largest_force_eV_per_Å": 0.01, "nearest_and_most_shifted_atoms": {"columns": "atom, x, y and z (Å from the defect's middle), Bader charge (e), and initial-state shift (eV; Ge 2p and O 1s) from its own site in the perfect crystal, or for one of the defect's own atoms from its reference", "rows": ["Rh1 0.000 0.000 0.000 +1.45 –", "O2 -1.403 1.403 0.000 -1.20 -0.46", "O3 1.403 -1.403 0.000 -1.20 -0.46", "O4 0.886 0.886 -1.542 -1.21 -0.67", "O5 -0.886 -0.886 1.542 -1.21 -0.67", "O6 -0.886 -0.886 -1.542 -1.21 -0.67", "O7 0.886 0.886 1.542 -1.21 -0.67", "Ge8 0.000 0.000 2.887 +2.59 -0.56", "Ge9 0.000 0.000 -2.887 +2.59 -0.56", "O10 -3.055 -1.344 0.000 -1.29 -0.27", "O11 -1.344 -3.056 0.000 -1.29 -0.27", "O12 1.345 3.056 0.000 -1.29 -0.27", "O13 3.056 1.345 0.000 -1.29 -0.27", "Ge14 -2.192 -2.192 -1.444 +2.58 -0.36", "Ge15 2.192 2.192 -1.444 +2.58 -0.36", "Ge16 -2.192 -2.192 1.444 +2.58 -0.35"]}, "primitive_cell_Å": ["0.0000 0.0000 2.8701", "4.4116 0.0000 0.0000", "0.0000 4.4116 0.0000"], "supercell_matrix": [[3, 0, 2], [-3, 2, 0], [-3, 0, 2]], "nearest_image_Å": 12.3}, "run_times": ["r²SCAN relaxation in VASP, with core levels and a triplet's single point (144 atoms): 1,405 s on 16 vCPUs (AMD EPYC).", "r²SCAN relaxation of the perfect cell in VASP, with core levels (144 atoms): 446 s on 16 vCPUs (AMD EPYC).", "r²SCAN single point in VASP, and its Bader charges in critic2, 2 runs (144 atoms): 313 to 471 s each on 16 vCPUs (AMD EPYC).", "r²SCAN single points without a core hole and with each, in VASP, from a semilocal warm-up, 3 runs (144 atoms): 334 to 954 s each on 16 vCPUs (AMD EPYC, Intel Xeon).", "HSE06 single point without a core hole, in VASP, from a semilocal warm-up, 2 runs (144 atoms): 864 to 1,291 s each on 16 vCPUs (AMD EPYC, Intel Xeon).", "HSE06 single point with a core hole, in VASP, from a semilocal warm-up, 4 runs (144 atoms): 765 to 1,556 s each on 16 vCPUs (AMD EPYC, Intel Xeon).", "PBEsol single points without a core hole and with each, in VASP, from a semilocal warm-up, 3 runs (144 atoms): 226 to 332 s each on 16 vCPUs (AMD EPYC).", "PBEsol single point without a core hole, in VASP, from a semilocal warm-up (144 atoms): 263 s on 16 vCPUs (AMD EPYC)."]}